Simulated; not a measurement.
{"formula": "Cu2MgSnS4", "space_group": "I-42m", "property": "Bader charges", "method": {"name": "r²SCAN, with Bader's analysis of the density", "program": "our DFT code", "known_error": "In our tests on over 100 crystals, our DFT code's and VASP's mean charges of an element differed by 0.01 e in the median, and by about 0.3 e at most, in perchlorates, where our DFT code's match a calculation with all the electrons."}, "notes": ["A Bader charge is not an oxidation state: in a salt it's usually smaller, and in an alloy it also counts how the atoms share the space.", "Our own script averages the atoms' charges, and gives any maximum of the density on a bond between two like atoms of a non-metal or metalloid to those atoms.", "The values leave out spin–orbit coupling.", "The remaining notes are on the crystal's structure and ground state.", "r²SCAN puts Cu's and Ag's filled d levels too high, so such a compound's gap is typically 0.6 to 1.1 eV too narrow, and can close."], "structure": {"cell": {"a": 5.523, "c": 10.813}, "sites": [["Cu", "4d", 0, 0.5, 0.25], ["Mg", "2a", 0, 0, 0], ["Sn", "2b", 0, 0, 0.5], ["S", "8i", 0.2484, 0.2484, 0.3641]], "relaxed_in": "r²SCAN", "starting_structure": "a calculated one, made by putting other elements into a structure from the Materials Project or the Crystallography Open Database and relaxing it with the learned potential PET-OMat"}, "values": {"mean_charges_e": {"Cu": 0.53, "Mg": 1.67, "Sn": 1.53, "S": -1.06}, "mean_basin_volumes_Å3": {"Cu": 14.2, "Mg": 6.4, "Sn": 18.7, "S": 27.9}}, "ground_state": {"method": "r²SCAN", "program": "our DFT code", "energy_above_hull_meV_per_atom": 19, "magnetic_order": "none"}, "run_times": {"this_property": ["Our DFT code, r²SCAN single point with Bader charges (8 atoms, 245 k-points): 14 s on 4 vCPUs (AMD EPYC)."]}}